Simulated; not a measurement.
{"formula": "ZrCrRuAl", "space_group": "F-43m", "property": "refractive index and optical absorption", "method": {"name": "r²SCAN by independent particles, moved to HSE06's gap, without excitons, local fields, phonons or spin–orbit coupling", "program": "dft", "known_error": "We have no test on magnets, and in our tests on 54 other crystals with direct gaps over 1.2 eV, it missed the refractive index measured below the gap by 3% on average."}, "notes": ["HSE06 can open a false gap in a magnetic chalcogenide, pnictide or intermetallic compound of V, Cr, Fe, Co or Ni that is really a metal, or make a real gap far too wide: in one of our tests three times the measured one.", "The onsets share the error of HSE06's gap. In our tests on 44 magnetic insulators of 3d metals, HSE06 missed the measured gap, mostly an edge of absorption, by 0.7 eV on average, and was usually too wide.", "The remaining notes are on the crystal's structure and ground state.", "r²SCAN puts the magnetic metals Cr, Fe and Co too low in energy beside many of their compounds, so one that has been made can seem unstable, most of all where that element is among its competing phases.", "In an intermetallic compound, boride, carbide or silicide of a transition metal, the gap in r²SCAN can be too wide as well as too narrow.", "r²SCAN can choose the wrong magnetic order, or give one to a crystal that really has none."], "caution": "Some of these results are doubtful; see the notes after them.", "values": {"refractive_index_at_long_wavelengths": 5.12, "electronic_permittivity": 26.2, "refractive_index_at_589_nm": 5.54, "abbe_number": null, "onset_of_direct_absorption_at_1_per_μm_eV": 0.68, "onset_above_band_gap_eV": 0.01, "onset_of_direct_absorption_at_10_per_μm_eV": 1.07, "direct_absorption_at_589_nm_per_μm": 53, "efficiency_of_an_ideal_solar_cell_0.5_μm_thick_by_direct_absorption_percent": 22.1}, "structure": {"cell": {"a": 6.313}, "sites": [["Zr", "4a", 0, 0, 0], ["Cr", "4c", 0.25, 0.25, 0.25], ["Ru", "4d", 0.75, 0.75, 0.75], ["Al", "4b", 0.5, 0.5, 0.5]], "relaxed_in": "r²SCAN", "starting_structure": "a calculated one from the Open Quantum Materials Database"}, "ground_state": {"method": "r²SCAN", "program": "dft", "energy_above_hull_meV_per_atom": 13, "magnetic_order": "ferromagnetic"}, "notes_on_the_results": {"notes": ["Every transition is moved up by 0.35 eV, which makes the least direct gap 0.67 eV, as in HSE06. That is also its band gap.", "The transition across r²SCAN's least direct gap, at Γ, is allowed: its Kane energy 2|p|²/m is 2.23 eV, as a mean over polarisations. Several states lie at each end, and the Kane energy is summed over those at one end.", "Up to 8 eV, the mean ε₂, smoothed by 0.1 eV, has peaks of 32 at 2.3 eV and 28 at 3.6 eV.", "Light of 589 nm lies above the direct gap, so the index there is the real part of a complex one, which we haven't tested and which can change fast with the wavelength. The index doesn't rise from 656 nm to 486, where it is 5.87 and 3.95, so it has no Abbe number.", "Sunlight (AM1.5G) offers 61.1 mA/cm² above the band gap of 0.67 eV, of which a film 500 nm thick on a mirror, with no reflection at its front, absorbs 60.5. With only the radiative loss of a perfect absorber with that gap, a film's efficiency would be 22.1%. That is as uncertain as the absorption near the edge.", "The shift exceeds the gap that it corrects, so the strength of the absorption near the edge is uncertain. Where that absorption is strong, the index is uncertain too, even at long wavelengths. In a magnet one shift for all transitions is crude, and those within an ion's own shell, which colour many such crystals, are missing."]}, "run_times": {"this_property": ["HSE06 single point with band energies (4 atoms, 5×5×5 k-mesh, bands at 3 k-points, spin-polarised): 25 s on 16 vCPUs (Intel Xeon).", "HSE06 single point (4 atoms, 5×5×5 k-mesh, spin-polarised): 7 s on 16 vCPUs (AMD EPYC).", "r²SCAN single point with independent-particle optics (4 atoms, 9×9×9 k-mesh, 53 bands, k·p interpolation between the k-points, spin-polarised): 33 s on 4 vCPUs (Intel Xeon).", "r²SCAN single point with independent-particle optics (4 atoms, 9×9×9 k-mesh, 1 k-point for the optics, 21 empty bands, spin-polarised): 25 s on 4 vCPUs (Intel Xeon).", "Together these used 12 vCPU-minutes."]}}